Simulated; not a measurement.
{"material": "HfO2 with Sc on 6.25% of the cation sites and compensating vacancies on 1.56% of the O sites, as a (111) film at +3% biaxial strain", "series": ["Fluorite oxides with 2 Sc on cation sites and 1 anion vacancy, in a cell of 32 formula units, as a (111) film at +3% strain: the host changes", "HfO2 with 2 X on cation sites and 1 anion vacancy, in a cell of 32 formula units, as a (111) film at +3% strain: the element X changes", "HfO2 with 2 Sc on cation sites and 1 anion vacancy, in a cell of 32 formula units, as a (111) film: the strain changes"], "method": "Plane-wave PAW DFT in our DFT code, with static nuclei, in a neutral periodic cell of 32 formula units, Hf30Sc2O63. Structures were searched with the learned potential PET-MAD, which also proposed the steps, and relaxed on r²SCAN+rVV10's forces at the k-point (¼, ¼, ¼). Values in r²SCAN, PBEsol and LDA are each relaxed again in that functional, on its own lattice, and HSE06's are single points on the r²SCAN+rVV10 structures. Energies, gaps and charges are taken on four k-points that include Γ, after a search for lower electronic states, which also tries spin in the main method, and in the others if the gap is narrow. A gap is between the last filled and the first empty level there, a defect's included. The smooth cutoff is centred at 570 eV, or 510 eV in HSE06. The film is a bulk cell with no surfaces, whose plane is held at this strain from the same composition's stress-free polar phase (positive is tensile). It can stretch and shear out of that plane. The polar phase's long axis is a, its polar and spacer layers alternate along b, and its polar axis is c. Space groups are those of the pure oxides. The starting state was tested for a plateau by relaxing its atoms further, towards 0.001 eV/Å, and then its cell if they moved, and any fall of over 0.5 meV per formula unit was kept. The reversed states and any minimum on a route weren't tested so. The cations are in one fixed quasi-random arrangement. Coordinations are Hoppe's effective ones, with their weighted bond lengths. The dopants' and vacancies' sites aren't searched again in the reversed state, so it can differ in energy. Uniform reversal is a climbing elastic band on which the rows of anions along c are held in step, as is the ions' net shift along a and b. The atoms are otherwise free. A barrier is its top over the starting state. That top wasn't tested for a second unstable direction, so a lower way may lie beside it. The polarisation is half the charge that a reversal moves along c, by Berry phases. Those phases, and the images' and the reversed state's energies, are at (¼, ¼, ¼). The steepest slope is the field along c at which the band's own path would run downhill throughout. Nothing is relaxed in a field, so it only estimates the intrinsic coercive field. Real films switch by nuclei and moving walls, at lower fields. The free path holds no atoms, and its barrier depends on the cell's size. It was searched with PET-MAD, on which its way between the saddles rests. The other methods have only the saddle that is highest in the main one.", "known_errors": ["The checks against measurements give mean differences, for r²SCAN+rVV10 unless another method is named. Our marks were set beforehand. A value's is in brackets, and changes between compositions or stresses have to be within 50% of their size, with 80% going the right way.", "The polarisation by the tetragonal route, against spontaneous ones inferred from Y-doped HfO2 films: 12% off on 3 values (mark 20%). This met our marks.", "That polarisation, against √3 times the remanent one of (111) HfO2 films with Ce, Y or Zr: 2.1 times as large on 5 values (mark 20%); the changes are 46% off; 2 of 2 go the right way. This missed our marks. A remanent value counts only the part of a film that is polar and switches.", "The steepest slope of a uniform reversal's energy against its polarisation, on the route where it's least, against the coercive fields along c of (111) HfO2 films with Ce, Y or Zr: 7.7 times as large on 5 values (mark 50%). This missed our marks. Films switch by nuclei and moving walls.", "Barriers have no measured values. Other dopants weren't checked, nor the effects of vacancies or strain.", "VASP's r²SCAN+rVV10 differs by 4% on 22 barriers (of 74 meV per formula unit on average).", "In undoped crystals, on 24 barriers (of 106 meV per formula unit on average), the differences from the RPA are 5% for r²SCAN+rVV10, 7% for r²SCAN, 5% for PBEsol, 9% for LDA and 12% for HSE06.", "The free path is searched twice, the second time harder, and the lower sound one is kept. ", "Our DFT code warns that the Berry phases' mesh is coarse, but 2×2×4 k-points changed 15 polarisations by 0.3% at most.", "Another quasi-random arrangement of the dopants changed 48 uniform barriers by 11% on average, and 37 meV per formula unit at most."], "doubts": ["Some of these results are doubtful; see the notes after them."], "starting_state": {"r²SCAN+rVV10": {"a_b_c_A": [5.293, 5.08, 5.105], "angles_deg": [92.2, 92.1, 92.0], "volume_per_cation_site_A3": 34.25, "by_element": {"Sc": {"coordination": 5.9, "bond_A": 2.138, "bader_charge_e": 2.12}, "Hf": {"coordination": 6.5, "bond_A": 2.137, "bader_charge_e": 2.73}, "O": {"coordination": 3.3, "bond_A": 2.139, "bader_charge_e": -1.37}}, "mean_anion_shifts_from_fluorite_A": {"tetragonal_along_a": 0.358, "polar_along_c": 0.227, "antipolar_along_c": 0.241}, "mean_stress_in_the_plane_GPa": 8.6}, "gap_eV": {"r²SCAN+rVV10": 4.04, "HSE06": 5.21}}, "uniform_reversal": {"by the tetragonal structure": {"motion": "The threefold oxygens go back through their fluorite sites, and the same layers end polar.", "polarisation_uC_per_cm2": {"r²SCAN+rVV10": 40.7, "r²SCAN": 37.4, "PBEsol": 41.3, "LDA": 44.8}, "steepest_slope_as_a_field_there_and_back_MV_per_cm": {"r²SCAN+rVV10": [16.9, 18.8], "r²SCAN": [20.9, 20.1], "PBEsol": [17.9, 18.6], "LDA": [16.4, 18.0]}, "r²SCAN+rVV10": {"tetragonal_minimum": "a distorted one, in which only 23% of the Hf and Zr that could have eight bonds keep them", "anions'_mean_travel_against_the_cations_A": 0.46, "effective_charge_of_an_anion_over_that_travel_e": -1.92, "images": {"charge_switched_uC_per_cm2": [0.0, 10.3, 23.2, 40.0, 44.5, 46.8, 48.7, 50.5, 54.0, 58.6, 66.7, 74.7, 81.4], "largest_force_left_eV_per_A": 0.08}}, "top": {"r²SCAN+rVV10": {"a_b_c_A": [5.249, 5.105, 5.079], "angles_deg": [92.2, 92.9, 92.2], "volume_per_cation_site_A3": 33.93, "by_element": {"Sc": {"coordination": 6.0, "bond_A": 2.134, "bader_charge_e": 2.12}, "Hf": {"coordination": 6.2, "bond_A": 2.121, "bader_charge_e": 2.73}, "O": {"coordination": 3.2, "bond_A": 2.125, "bader_charge_e": -1.37}}, "mean_anion_shifts_from_fluorite_A": {"tetragonal_along_a": 0.325, "polar_along_c": -0.102, "antipolar_along_c": -0.109}, "mean_stress_in_the_plane_GPa": 4.6}, "gap_eV": {"r²SCAN+rVV10": 4.32, "HSE06": 5.49}}}, "with the layers changing roles": {"motion": "The spacer layers turn polar as the polar ones turn into spacers. Halfway is the Pbcn structure, or the tetragonal one where the antipolar shift vanishes.", "HSE06_along_the_band": {"about": "The r²SCAN+rVV10 top is image 8, where the start is 0. HSE06 was run on each inner image whose r²SCAN+rVV10 energy over the start is positive and exceeds 80% of HSE06's at that top, and its highest counts as its top. Its own path wasn't relaxed."}, "another_way": "In r²SCAN+rVV10 this band keeps an antipolar shift halfway, as the Pbcn structure does. A second band to the same state, begun by the tetragonal structure, doubles back. Its highest image lies at 20.2 meV per formula unit.", "polarisation_uC_per_cm2": {"r²SCAN+rVV10": 39.6, "PBEsol": 39.8, "LDA": 43.3}, "steepest_slope_as_a_field_there_and_back_MV_per_cm": {"r²SCAN+rVV10": [12.1, 12.3], "PBEsol": [12.1, 12.1]}, "no_field": "In LDA the band takes another way, or is too irregular for one.", "antipolar_shift_near_halfway_A": {"r²SCAN+rVV10": 0.32, "PBEsol": 0.32, "LDA": 0.21}, "r²SCAN+rVV10": {"polarisation_normal_to_the_film_uC_per_cm2": 22.2, "anions'_mean_travel_against_the_cations_A": 0.448, "effective_charge_of_an_anion_over_that_travel_e": -1.92, "images": {"charge_switched_uC_per_cm2": [0.0, 7.4, 14.6, 21.3, 27.0, 30.9, 37.3, 42.4, 47.6, 56.3, 64.5, 72.0, 79.2], "largest_force_left_eV_per_A": 0.03}}, "top": {"r²SCAN+rVV10": {"a_b_c_A": [5.455, 5.05, 5.151], "angles_deg": [92.0, 89.8, 90.4], "volume_per_cation_site_A3": 35.45, "by_element": {"Sc": {"coordination": 5.4, "bond_A": 2.088, "bader_charge_e": 2.12}, "Hf": {"coordination": 5.7, "bond_A": 2.088, "bader_charge_e": 2.73}, "O": {"coordination": 2.9, "bond_A": 2.089, "bader_charge_e": -1.37}}, "mean_anion_shifts_from_fluorite_A": {"tetragonal_along_a": 0.465, "polar_along_c": -0.047, "antipolar_along_c": 0.301}, "mean_stress_in_the_plane_GPa": 2.8}, "gap_eV": {"r²SCAN+rVV10": 4.25, "HSE06": 5.43}}}, "across the cation planes": {"motion": "The threefold oxygens go on through a plane of cations, by the Pbcm structure. That moves charge the opposite way to the other two routes.", "polarisation_uC_per_cm2": {"r²SCAN+rVV10": 74.0, "r²SCAN": 76.6, "PBEsol": 73.7, "LDA": 72.4}, "steepest_slope_as_a_field_there_and_back_MV_per_cm": {"r²SCAN+rVV10": [19.2, 19.4], "r²SCAN": [19.6, 19.6], "PBEsol": [19.4, 19.4], "LDA": [20.7, 20.9]}, "r²SCAN+rVV10": {"polarisation_normal_to_the_film_uC_per_cm2": 41.5, "anions'_mean_travel_against_the_cations_A": 0.791, "effective_charge_of_an_anion_over_that_travel_e": -2.03, "images": {"charge_switched_uC_per_cm2": [0.0, 9.4, 36.0, 53.1, 72.4, 92.7, 111.0, 126.5, 138.9, 148.0], "largest_force_left_eV_per_A": 0.07}}, "top": {"r²SCAN+rVV10": {"a_b_c_A": [5.325, 5.027, 5.058], "angles_deg": [93.4, 92.3, 92.2], "volume_per_cation_site_A3": 33.74, "by_element": {"Sc": {"coordination": 5.3, "bond_A": 2.1, "bader_charge_e": 2.1}, "Hf": {"coordination": 6.1, "bond_A": 2.128, "bader_charge_e": 2.72}, "O": {"coordination": 3.1, "bond_A": 2.116, "bader_charge_e": -1.36}}, "mean_anion_shifts_from_fluorite_A": {"tetragonal_along_a": 0.335, "polar_along_c": 0.606, "antipolar_along_c": 0.607}, "mean_stress_in_the_plane_GPa": 9.8}, "gap_eV": {"r²SCAN+rVV10": 3.85, "HSE06": 4.94}}}}, "easiest_uniform_route": {"PBEsol": "by the tetragonal structure", "HSE06": "with the layers changing roles"}, "r²SCAN+rVV10_structure_at_the_top_by_the_tetragonal_structure": {"cell_A": [[10.493, -0.135, -0.26], [-0.269, 10.204, -0.26], [-0.269, -0.135, 10.154]], "fractional_positions": {"Sc": "0.9891 0.0057 0.0402; 0.2473 0.5047 0.2905", "Hf": "0.9956 0.0019 0.5332; 0.0231 0.2406 0.2801; 0.9941 0.2583 0.7849; 0.0013 0.4973 0.0370; 0.9964 0.4940 0.5270; 0.0148 0.7440 0.2724; 0.9979 0.7570 0.7791; 0.2584 0.9890 0.2669; 0.2608 0.9752 0.7523; 0.2293 0.2291 0.0132; 0.2414 0.2316 0.5338; 0.2486 0.4892 0.7719; 0.2313 0.7348 0.0225; 0.2405 0.7289 0.5271; 0.4796 0.0087 0.0172; 0.4945 0.0108 0.5195; 0.5105 0.2470 0.2807; 0.5027 0.2663 0.7689; 0.5018 0.5129 0.0132; 0.4974 0.5135 0.5184; 0.5133 0.7440 0.2653; 0.5233 0.7622 0.7525; 0.7566 0.0045 0.2633; 0.7623 0.0015 0.7611; 0.7270 0.2434 0.0210; 0.7504 0.2363 0.5185; 0.7544 0.4907 0.2631; 0.7546 0.5040 0.7622; 0.7386 0.7489 0.0192; 0.7577 0.7418 0.5068", "O": "0.1458 0.1170 0.1584; 0.1069 0.1072 0.4053; 0.1459 0.1118 0.6586; 0.0763 0.1395 0.9165; 0.1128 0.3646 0.1444; 0.1665 0.3575 0.4000; 0.0934 0.3590 0.6407; 0.1508 0.3743 0.8948; 0.1464 0.6176 0.1591; 0.1039 0.6111 0.4055; 0.1469 0.6108 0.6586; 0.0799 0.6291 0.9131; 0.0903 0.8598 0.1284; 0.1819 0.8454 0.3692; 0.1027 0.8588 0.6223; 0.1707 0.8485 0.8661; 0.3896 0.1570 0.1383; 0.3565 0.1330 0.3990; 0.3957 0.1265 0.6499; 0.3225 0.1027 0.9009; 0.4141 0.3924 0.3665; 0.3492 0.3731 0.6492; 0.3966 0.3618 0.9129; 0.3957 0.6067 0.1480; 0.3612 0.6406 0.4002; 0.3969 0.6270 0.6471; 0.3393 0.6155 0.9042; 0.3333 0.8952 0.1073; 0.4317 0.9022 0.3490; 0.3558 0.8806 0.6044; 0.4218 0.8880 0.8540; 0.6366 0.1113 0.1400; 0.6098 0.1119 0.3895; 0.6446 0.1293 0.6423; 0.5775 0.1343 0.8949; 0.5819 0.3690 0.1389; 0.6690 0.3577 0.3825; 0.5940 0.3824 0.6375; 0.6522 0.3828 0.8884; 0.6504 0.6182 0.1426; 0.6064 0.6136 0.3915; 0.6522 0.6316 0.6389; 0.5910 0.6303 0.8888; 0.5769 0.8530 0.1070; 0.6783 0.8491 0.3563; 0.6058 0.8758 0.6129; 0.6710 0.8712 0.8688; 0.8868 0.1420 0.1522; 0.8594 0.1212 0.4030; 0.8961 0.1313 0.6474; 0.8294 0.1581 0.8833; 0.8385 0.3922 0.1134; 0.9167 0.3806 0.3674; 0.8433 0.3860 0.6229; 0.9090 0.4130 0.8679; 0.8979 0.6355 0.1341; 0.8566 0.6222 0.3866; 0.9013 0.6302 0.6355; 0.8359 0.6601 0.8734; 0.8374 0.8916 0.1266; 0.9240 0.8761 0.3846; 0.8526 0.8822 0.6295; 0.9213 0.9133 0.8693"}}, "notes_on_the_results": {"doubts": ["In r²SCAN, the reversed state of the route with the layers changing roles distorted past our own limits for counting it as that phase, or changed its variant. It ended 0.29 Å rms from the pure polar phase, with 5 atoms over 0.7 Å from its sites, and 37% of the way to the monoclinic phase.", "In LDA the band with the layers changing roles settled on another way than in r²SCAN+rVV10, so its top (20.4 meV per formula unit) isn't counted as this route's barrier.", "r²SCAN+rVV10 found no saddle near the free path's top, which was only relaxed across PET-MAD's path, and wasn't relaxed in other functionals."]}, "run_times": ["tighter r²SCAN+rVV10 relaxations of the phases in our DFT code, 7 runs (95 atoms): 55 to 164 s each on 8 vCPUs (AMD EPYC 9755, Intel Xeon).", "one route's r²SCAN+rVV10 relaxations and elastic bands in our DFT code, with starts and steps from PET-MAD, 5 runs (95 atoms): 848 to 1,399 s each on 8 vCPUs (AMD EPYC 9755).", "a search for paths with PET-MAD, and its r²SCAN+rVV10 saddles in our DFT code, 2 runs (95 atoms): 1,344 to 1,763 s each on 16 vCPUs (AMD EPYC 9755, Intel Xeon 6975P-C).", "r²SCAN+rVV10 single points in our DFT code, with a search for lower electronic states and Bader charges (95 atoms): 2,611 s on 8 vCPUs (AMD EPYC 9755).", "the phases, bands and saddle relaxed again in r²SCAN, in our DFT code, with steps from PET-MAD (95 atoms): 1,633 s on 8 vCPUs (AMD EPYC 9755).", "tighter r²SCAN relaxations of the phases in our DFT code (95 atoms): 402 s on 8 vCPUs (AMD EPYC 9755).", "r²SCAN single points in our DFT code, with a search for lower electronic states (95 atoms): 955 s on 8 vCPUs (AMD EPYC 9755).", "the phases, bands and saddle relaxed again in PBEsol, in our DFT code, with steps from PET-MAD (95 atoms): 1,439 s on 8 vCPUs (AMD EPYC 9755).", "tighter PBEsol relaxations of the phases in our DFT code (95 atoms): 282 s on 8 vCPUs (AMD EPYC 9755).", "PBEsol single points in our DFT code, with a search for lower electronic states (95 atoms): 231 s on 8 vCPUs (AMD EPYC 9755).", "the phases, bands and saddle relaxed again in LDA, in our DFT code, with steps from PET-MAD (95 atoms): 4,062 s on 8 vCPUs (AMD EPYC 9755).", "tighter LDA relaxations of the phases in our DFT code (95 atoms): 219 s on 8 vCPUs (AMD EPYC 9755).", "LDA single points in our DFT code, with a search for lower electronic states (95 atoms): 205 s on 8 vCPUs (AMD EPYC 9755).", "HSE06 single points in our DFT code, with a search for lower electronic states, 2 runs (95 atoms): 88 to 96 s each on one H100.", "r²SCAN+rVV10 single points in our DFT code, with a search for lower electronic states and Berry phases (95 atoms): 2,522 s on 8 vCPUs (AMD EPYC 9755).", "r²SCAN single points in our DFT code, with a search for lower electronic states and Berry phases (95 atoms): 1,774 s on 8 vCPUs (AMD EPYC 9755).", "PBEsol single points in our DFT code, with a search for lower electronic states and Berry phases (95 atoms): 701 s on 8 vCPUs (AMD EPYC 9755).", "LDA single points in our DFT code, with a search for lower electronic states and Berry phases (95 atoms): 827 s on 8 vCPUs (AMD EPYC 9755).", "r²SCAN+rVV10 single points in our DFT code, with a search for lower electronic states (95 atoms): 307 s on 8 vCPUs (AMD EPYC 9755)."]}